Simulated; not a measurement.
{"series": "Mo(C6H6)(CO)3* → Mo(cyclo[CCHCHCHCHCH])(CO)3* + H* (C6H6 is benzene, C6H6) on Mo(110)", "what_changes": "the layer that covers the face", "about": "These values are gathered from the members' own records, and the series may have further members that aren't given here. A pair of members is compared in the methods that have both. The methods disagree on it if two put it in opposite orders, each by more than any stated margin, and it's otherwise too close to tell if one is within that margin. Signs are counted likewise. A percentage is null where the mean size is within the margin. Agreement between methods doesn't show that they're right.", "quantities": [{"quantity": "the top above the free molecule, in eV", "methods_and_checks": ["Plane-wave PAW DFT. rev-vdW-DF2 made the structures and vibrations, from starts that learned potentials proposed, and r²SCAN+rVV10, optB88-vdW and RPBE are single points on those structures. optB88-vdW is close kin to rev-vdW-DF2, so their agreement shows little. RPBE has no dispersion, so it binds large fragments too weakly, to the slab and to each other. A star marks what is adsorbed. Energies are electronic, with no zero-point energy unless they say so. PET-MAD ran with D3 dispersion. A covered cell keeps its whole layer, and no barrier to getting through that is counted. Against 15 barriers of small molecules on Ru, Rh, Ir and NiAl, derived from measurements (three are those of functionals that match molecular beams, one of them RPBE), the mean absolute error was 0.41 eV (46% of the mean size) in rev-vdW-DF2, 0.50 (55%) in r²SCAN+rVV10, 0.35 (39%) in optB88-vdW and 0.16 (18%) in RPBE. On average rev-vdW-DF2 put the 7 from the gas 0.56 eV (77%) too low, the 5 splittings on the surface 0.29 eV (31%) too low and the 3 recombinations 0.28 eV (22%) too high. In rev-vdW-DF2, 29 differences between them of over 0.2 eV (0.87 on average) were 58% off, and 86% had the right sign. So rev-vdW-DF2 missed our pass mark (0.2 eV and 25%, with differences under 50% off and 85% right in sign). RPBE met it. Trends between faces are barely tested. No measured case had a halogen, a precursor or a large ligand, or was on Mo or a silicide. That check is of clean faces. Among spectators only two values were checked, water's binding among O on Ru and CO's barrier to burning among O on Rh (with 0.44 of a layer, against the measured 0.5), and the mean absolute error was 0.18 eV (20% of the mean size) in rev-vdW-DF2, 0.33 (37%) in r²SCAN+rVV10, 0.18 (21%) in optB88-vdW and 0.27 (30%) in RPBE. These are too few for a pass."], "members": [{"member": "none", "rev-vdW-DF2": -4.17, "r²SCAN+rVV10": -4.56, "optB88-vdW": -3.84, "RPBE": -1.49}, {"member": "C6H6*, 3 in the cell, or 1.7 a nm² (C6H6 is benzene, C6H6)", "note": "Its own record lists doubts.", "rev-vdW-DF2": -3.24, "r²SCAN+rVV10": -3.67, "optB88-vdW": -2.99, "RPBE": 0.15}, {"member": "CO*, 16 in the cell, or 9.1 a nm²", "note": "Its own record lists doubts.", "rev-vdW-DF2": -1.93, "r²SCAN+rVV10": -2.39, "optB88-vdW": -1.69, "RPBE": 2.04}, {"member": "NH*, 16 in the cell, or 9.1 a nm²", "note": "Its own record lists doubts. ", "r²SCAN+rVV10": -2.64, "optB88-vdW": -1.99, "RPBE": 1.02}, {"member": "H*, 20 in the cell, or 11.4 a nm²", "note": "Its own record lists doubts.", "rev-vdW-DF2": -2.19, "r²SCAN+rVV10": -2.51, "optB88-vdW": -1.84, "RPBE": 0.65}, {"member": "O*, 20 in the cell, or 11.4 a nm²", "note": "Its own record lists doubts. ", "rev-vdW-DF2": -0.11, "r²SCAN+rVV10": -0.48, "optB88-vdW": 0.13, "RPBE": 3.16}]}]}